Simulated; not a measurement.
{"formula": "Pd4Pt4Au", "space_group": "I4/mmm", "property": "magnetic ground state among collinear orders", "method": {"name": "r²SCAN", "program": "dft", "known_error": "On metals with no moment on V to Ni or in an f shell in our tests, it told rightly whether a magnet has a net moment or is an antiferromagnet in 4 of 7, gave moments to 7 of 18 that have no magnetic order, and made weak magnets' moments several times too large. Its competing phases and elements may have used any of our builds. Put on one zero, their energies agreed within 0.13 meV per atom in nine of ten, but about one magnetic run in fifty ended in another state."}, "notes": ["The moments are spins alone, and a site's is that within a sphere whose radius is about 0.4 of its atom's shortest bond.", "The values with spin–orbit coupling rest on a further run, with no atom moved and the spins started along c. All the others leave it out."], "caution": "Some of these results are doubtful; see the notes after them.", "structure": {"cell": {"a": 8.351, "c": 3.966}, "sites": [["Pd", "8i", 0.3344, 0, 0], ["Pt", "8h", 0.3309, 0.3309, 0], ["Au", "2a", 0, 0, 0]], "relaxed_in": "r²SCAN", "starting_structure": "a calculated one from the Alexandria database"}, "values": {"magnetic_order": "ferromagnetic", "kind_of_order_is_decided_in_this_method": false, "net_moment_μB_per_formula_unit": 2.86, "magnetisation_T": 0.24, "site_moments_μB": {"Pd": 0.33, "Pt": 0.39, "Au": 0.08}, "spin_polarisation_at_fermi_level_percent": -41, "with_spin_orbit": {"sizes_of_spin_moments_μB": {"Pd": 0.0, "Pt": 0.0}, "net_spin_moment_μB_per_formula_unit": 0.0}, "without_it_on_the_same_k_points": {"sizes_of_spin_moments_μB": {"Pd": 0.2, "Pt": 0.24}, "net_spin_moment_μB_per_formula_unit": 1.71}, "list_of_orders": [{"order": "parallel spins", "energy_meV_per_magnetic_atom": 0}, {"order": "no moments", "energy_meV_per_magnetic_atom": 2.8}]}, "ground_state": {"method": "r²SCAN", "program": "dft", "energy_above_hull_meV_per_atom": 57}, "notes_on_the_results": {"notes": ["By their coarse meshes of k-points, the list's energies can be several meV off.", "The polarisation is averaged over about 0.1 eV, and is negative since it favours the minority spin.", "The magnetic order is undecided, since the lowest states are too close to rank with confidence. One of them has no moments, and the values are for another. DFT often gives a metal weak moments that the real one lacks, so this one's may not be real.", "This is the lowest state found from 32 collinear starts. The list's distances and energies, per Pd or Pt atom, are from rougher runs with fewer k-points, on the structure relaxed from parallel spins. With the two compared states relaxed and with the full k-points, the best other state lies 1.6 meV per Pd or Pt atom higher.", "Its states at the Fermi level have no value with spin–orbit coupling, since the ground state and the further runs with it and without it don't all have the same net moment, which may or may not be the coupling's doing.", "The moments vanish in a run with spin–orbit coupling, so the magnetic order that is given may exist only without it."]}}